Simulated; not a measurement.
{"formula": "Cs4RbNaSb2", "space_group": "P-6m2", "property": "band gap", "method": {"name": "HSE06, without phonons or spin–orbit coupling, but for the values that name the coupling", "program": "dft", "known_error": "In our tests on 27 semiconductors to which it gave under 1 eV, HSE06 missed the measured gap by 0.2 eV on average."}, "notes": ["The change that spin–orbit coupling makes to the gap is from HSE06 made self-consistent with it.", "In our tests on 16 gaps under 4 eV, HSE06 with the coupling was 0.2 eV narrower than measured on average, and it can be 1 eV narrower in an ionic crystal."], "structure": {"cell": {"a": 6.107, "c": 11.932}, "sites": [["Cs", "2g", 0, 0, 0.3355], ["Cs", "2h", "1/3", "2/3", 0.1652], ["Rb", "1e", "2/3", "1/3", 0], ["Na", "1f", "2/3", "1/3", 0.5], ["Sb", "1a", 0, 0, 0], ["Sb", "1d", "1/3", "2/3", 0.5]], "relaxed_in": "r²SCAN+rVV10", "starting_structure": "a calculated one from the Open Quantum Materials Database"}, "values": {"band_gap_eV": 0.62, "gap_type": "indirect", "valence_top_at": "M", "conduction_bottom_at": "Γ", "least_direct_gap_eV": 0.88, "least_direct_gap_at": "Γ", "band_gap_with_spin_orbit_eV": 0.56, "least_direct_gap_with_spin_orbit_eV": 0.7}, "ground_state": {"method": "r²SCAN+rVV10", "program": "dft", "energy_above_hull_meV_per_atom": 29, "band_gap_eV": 0.38, "band_gap_with_spin_orbit_eV": 0.32, "magnetic_order": "none"}, "run_times": {"this_property": ["HSE06 single point with band energies, 2 runs (8 atoms): 13 s (18 k-points, bands at 1 k-point) and 31 s (75 k-points, bands at 5 k-points) on 16 vCPUs (Intel Xeon).", "HSE06+SOC single point with band energies (8 atoms, 18 k-points, bands at 1 k-point): 84 s on 16 vCPUs (Intel Xeon).", "Together these used 34 vCPU-minutes."]}}